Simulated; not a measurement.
{"material": "amorphous B₀.₇La₀.₃O₁.₅ on 4H-SiC", "family": "amorphous insulators on GaN and silicon carbide", "design": {"channel": "4H-SiC", "host": "B", "guest": "La", "share": 0.3, "nitrogen": 0}, "what": "one periodic stack of amorphous B₀.₇La₀.₃O₁.₅ and 4H-SiC(0001), with two interfaces", "formula": "La13B31C120H24O78Si120", "method": "Quenched from the melt with the learned potential PET-MAD, and partly relaxed in r²SCAN with the channel's inner planes held. The barriers use this stack's line-up, HSE06 edges for the channel, and dielectric-dependent PBE0 edges for the vibrating glass. The channel is two mirrored halves, whose backs are capped with hydrogen and face each other across a gap.", "check_against_measurements": {"summary": "Barriers for holes were compared with 18 photoemission values from three groups, mostly of simple oxides on GaN. A change of insulator within one group's values was 0.63 eV off, against 1.03 eV for predicting no change, but among the metal oxides alone it was hardly better than predicting no change. Barriers for electrons failed the same check (1.6 eV off, no better than no change), and oxynitrides, the interface's own dipole and the other properties are unchecked.", "properties": {"barrier for holes": {"bar": "missed, with an error in a change of 0.63 eV, where 0.5 was allowed and predicting no change gives 1.03", "least_change_taken_as_resolved": "0.65 eV"}}, "failed": {"barrier for electrons": "an error in a change of 1.63 eV, against a bar of 0.50 and 1.60 for predicting no change"}}, "known_limit": "Against 12 measured cases on GaN and SiC, ten of this method's conduction edges were within about 0.8 eV, as often high as low. MgO's was about 3 eV too low, and that of an oxide of Al and Ti 1.5 eV too high. So a change in the barrier for electrons between insulators was no better than predicting none.", "caveats": ["By our own rule, a cell is partly crystallised if its cations' strongest Bragg peak is over half a perfect crystal's. Glassy ones have 0.15 to 0.4 of it, and some lie between.", "The hybrid's gaps of these glasses can miss those of real films by about 2 eV either way. Silica's is 9.9 eV against a measured 8.9 (Afanas'ev and Stesmans, 2000), and MgO's barriers on GaN are 2.3 eV for holes and 0.1 for electrons, against a measured 1.2 and 2.8 (Supardan and colleagues, 2019)."], "quench_ps": 14.1, "partly_crystallised": false, "strongest_bragg_peak_of_the_cations": 0.176, "barriers_ev": {"electrons": 1.956, "holes": 2.502}, "r2scan_gap_at_one_k_point_ev": 2.879, "largest_force_left_ev_angstrom": 0.324, "structure_from_learned_potential": {"lattice_angstrom": [[9.228, 5.328, 0.0], [-9.228, 5.328, 0.0], [0.0, 0.0, 47.12]], "sites_fractional": [["Si", 0.997, 0.5054, 0.5812], ["Si", 0.1725, 0.8411, 0.581], ["Si", 0.9944, 0.0054, 0.5827], ["Si", 0.17, 0.3348, 0.5814], ["Si", 0.333, 0.6669, 0.581], ["Si", 0.3326, 0.1735, 0.5809], ["Si", 0.4964, 0.4973, 0.5815], ["Si", 0.671, 0.8389, 0.5822], ["Si", 0.4968, 0.003, 0.581], ["Si", 0.6655, 0.3335, 0.5818], ["Si", 0.835, 0.6655, 0.581], ["Si", 0.8286, 0.162, 0.5801], ["C", 0.1669, 0.6699, 0.5683], ["C", 0.3341, 0.0066, 0.5675], ["C", 0.1629, 0.1662, 0.5678], ["C", 0.3338, 0.5021, 0.5675], ["C", 0.5008, 0.8357, 0.5691], ["C", 0.5008, 0.3356, 0.5675], ["C", 0.6662, 0.6672, 0.5701], ["C", 0.832, 0.9999, 0.5663], ["C", 0.6642, 0.1667, 0.568], ["C", 0.8315, 0.5002, 0.5671], ["C", 0.001, 0.8374, 0.57], ["C", 0.9998, 0.3358, 0.5702], ["Si", 0.1666, 0.6671, 0.5281], ["Si", 0.3336, 0.0016, 0.5278], ["Si", 0.1655, 0.1661, 0.5281], ["Si", 0.3335, 0.5002, 0.5279], ["Si", 0.5006, 0.834, 0.5285], ["Si", 0.5003, 0.3338, 0.528], ["Si", 0.6663, 0.6665, 0.5287], ["Si", 0.8332, 0.9998, 0.5275], ["Si", 0.6657, 0.1664, 0.528], ["Si", 0.8327, 0.4998, 0.5277], ["Si", 0.0003, 0.8345, 0.5287], ["Si", 0.0002, 0.3339, 0.5287], ["C", 0.1667, 0.5, 0.5149], ["C", 0.3333, 0.8333, 0.5149], ["C", 0.1667, 1.0, 0.5149], ["C", 0.3333, 0.3333, 0.5149], ["C", 0.5, 0.6667, 0.5149], ["C", 0.5, 0.1667, 0.5149], ["C", 0.6667, 0.5, 0.5149], ["C", 0.8333, 0.8333, 0.5149], ["C", 0.6667, 1.0, 0.5149], ["C", 0.8333, 0.3333, 0.5149], ["C", 0.0, 0.6667, 0.5149], ["C", 0.0, 0.1667, 0.5149], ["Si", 0.1667, 0.5, 0.4747], ["Si", 0.3333, 0.8333, 0.4747], ["Si", 0.1667, 1.0, 0.4747], ["Si", 0.3333, 0.3333, 0.4747], ["Si", 0.5, 0.6667, 0.4747], ["Si", 0.5, 0.1667, 0.4747], ["Si", 0.6667, 0.5, 0.4747], ["Si", 0.8333, 0.8333, 0.4747], ["Si", 0.6667, 1.0, 0.4747], ["Si", 0.8333, 0.3333, 0.4747], ["Si", 0.0, 0.6667, 0.4747], ["Si", 0.0, 0.1667, 0.4747], ["C", 0.1667, 0.6667, 0.4613], ["C", 0.3333, 0.0, 0.4613], ["C", 0.1667, 0.1667, 0.4613], ["C", 0.3333, 0.5, 0.4613], ["C", 0.5, 0.8333, 0.4613], ["C", 0.5, 0.3333, 0.4613], ["C", 0.6667, 0.6667, 0.4613], ["C", 0.8333, 0.0, 0.4613], ["C", 0.6667, 0.1667, 0.4613], ["C", 0.8333, 0.5, 0.4613], ["C", 0.0, 0.8333, 0.4613], ["C", 0.0, 0.3333, 0.4613], ["Si", 0.1667, 0.6667, 0.4213], ["Si", 0.3333, 0.0, 0.4213], ["Si", 0.1667, 0.1667, 0.4213], ["Si", 0.3333, 0.5, 0.4213], ["Si", 0.5, 0.8333, 0.4213], ["Si", 0.5, 0.3333, 0.4213], ["Si", 0.6667, 0.6667, 0.4213], ["Si", 0.8333, 0.0, 0.4213], ["Si", 0.6667, 0.1667, 0.4213], ["Si", 0.8333, 0.5, 0.4213], ["Si", 0.0, 0.8333, 0.4213], ["Si", 0.0, 0.3333, 0.4213], ["C", 1.0, 0.5, 0.408], ["C", 0.1667, 0.8333, 0.408], ["C", 0.0, 0.0, 0.408], ["C", 0.1667, 0.3333, 0.408], ["C", 0.3333, 0.6667, 0.408], ["C", 0.3333, 0.1667, 0.408], ["C", 0.5, 0.5, 0.408], ["C", 0.6667, 0.8333, 0.408], ["C", 0.5, 1.0, 0.408], ["C", 0.6667, 0.3333, 0.408], ["C", 0.8333, 0.6667, 0.408], ["C", 0.8333, 0.1667, 0.408], ["Si", 1.0, 0.5, 0.3678], ["Si", 0.1667, 0.8333, 0.3678], ["Si", 0.0, 0.0, 0.3678], ["Si", 0.1667, 0.3333, 0.3678], ["Si", 0.3333, 0.6667, 0.3678], ["Si", 0.3333, 0.1667, 0.3678], ["Si", 0.5, 0.5, 0.3678], ["Si", 0.6667, 0.8333, 0.3678], ["Si", 0.5, 1.0, 0.3678], ["Si", 0.6667, 0.3333, 0.3678], ["Si", 0.8333, 0.6667, 0.3678], ["Si", 0.8333, 0.1667, 0.3678], ["C", 0.1667, 0.6667, 0.3545], ["C", 0.3333, 0.0, 0.3545], ["C", 0.1667, 0.1667, 0.3545], ["C", 0.3333, 0.5, 0.3545], ["C", 0.5, 0.8333, 0.3545], ["C", 0.5, 0.3333, 0.3545], ["C", 0.6667, 0.6667, 0.3545], ["C", 0.8333, 0.0, 0.3545], ["C", 0.6667, 0.1667, 0.3545], ["C", 0.8333, 0.5, 0.3545], ["C", 0.0, 0.8333, 0.3545], ["C", 0.0, 0.3333, 0.3545], ["H", 0.1667, 0.6667, 0.3318], ["H", 0.3333, 0.0, 0.3318], ["H", 0.1667, 0.1667, 0.3318], ["H", 0.3333, 0.5, 0.3318], ["H", 0.5, 0.8333, 0.3318], ["H", 0.5, 0.3333, 0.3318], ["H", 0.6667, 0.6667, 0.3318], ["H", 0.8333, 0.0, 0.3318], ["H", 0.6667, 0.1667, 0.3318], ["H", 0.8333, 0.5, 0.3318], ["H", 0.0, 0.8333, 0.3318], ["H", 0.0, 0.3333, 0.3318], ["Si", 0.9967, 0.4968, 0.9999], ["Si", 0.1717, 0.8371, 0.9993], ["Si", 0.9937, 0.998, 0.0], ["Si", 0.166, 0.332, 0.998], ["Si", 0.3343, 0.6655, 0.9992], ["Si", 0.3324, 0.1609, 0.0004], ["Si", 0.5053, 0.5006, 0.0003], ["Si", 0.6682, 0.8347, 0.0012], ["Si", 0.4954, 0.9994, 0.0001], ["Si", 0.6699, 0.3321, 0.0003], ["Si", 0.829, 0.6642, 0.0007], ["Si", 0.8335, 0.1725, 0.0009], ["C", 0.1649, 0.6656, 0.0119], ["C", 0.332, 0.9983, 0.0151], ["C", 0.1648, 0.1639, 0.012], ["C", 0.3352, 0.4978, 0.0121], ["C", 0.5003, 0.8338, 0.0127], ["C", 0.5006, 0.3308, 0.0125], ["C", 0.6664, 0.6677, 0.0145], ["C", 0.8325, 0.0038, 0.0137], ["C", 0.6646, 0.165, 0.0136], ["C", 0.8326, 0.4998, 0.0137], ["C", 0.9992, 0.8322, 0.0117], ["C", 0.002, 0.3347, 0.0137], ["Si", 0.1661, 0.6664, 0.0529], ["Si", 0.333, 0.9995, 0.0541], ["Si", 0.1661, 0.1662, 0.0529], ["Si", 0.3335, 0.4995, 0.0528], ["Si", 0.4999, 0.8334, 0.0532], ["Si", 0.5002, 0.3327, 0.0533], ["Si", 0.6663, 0.6667, 0.054], ["Si", 0.8333, 0.0012, 0.0538], ["Si", 0.666, 0.1662, 0.0536], ["Si", 0.8333, 0.5, 0.0537], ["Si", 0.0003, 0.8333, 0.053], ["Si", 0.0008, 0.3338, 0.0535], ["C", 0.1667, 0.5, 0.0667], ["C", 0.3333, 0.8333, 0.0667], ["C", 0.1667, 1.0, 0.0667], ["C", 0.3333, 0.3333, 0.0667], ["C", 0.5, 0.6667, 0.0667], ["C", 0.5, 0.1667, 0.0667], ["C", 0.6667, 0.5, 0.0667], ["C", 0.8333, 0.8333, 0.0667], ["C", 0.6667, 1.0, 0.0667], ["C", 0.8333, 0.3333, 0.0667], ["C", 0.0, 0.6667, 0.0667], ["C", 0.0, 0.1667, 0.0667], ["Si", 0.1667, 0.5, 0.1069], ["Si", 0.3333, 0.8333, 0.1069], ["Si", 0.1667, 1.0, 0.1069], ["Si", 0.3333, 0.3333, 0.1069], ["Si", 0.5, 0.6667, 0.1069], ["Si", 0.5, 0.1667, 0.1069], ["Si", 0.6667, 0.5, 0.1069], ["Si", 0.8333, 0.8333, 0.1069], ["Si", 0.6667, 1.0, 0.1069], ["Si", 0.8333, 0.3333, 0.1069], ["Si", 0.0, 0.6667, 0.1069], ["Si", 0.0, 0.1667, 0.1069], ["C", 0.1667, 0.6667, 0.1203], ["C", 0.3333, 0.0, 0.1203], ["C", 0.1667, 0.1667, 0.1203], ["C", 0.3333, 0.5, 0.1203], ["C", 0.5, 0.8333, 0.1203], ["C", 0.5, 0.3333, 0.1203], ["C", 0.6667, 0.6667, 0.1203], ["C", 0.8333, 0.0, 0.1203], ["C", 0.6667, 0.1667, 0.1203], ["C", 0.8333, 0.5, 0.1203], ["C", 0.0, 0.8333, 0.1203], ["C", 0.0, 0.3333, 0.1203], ["Si", 0.1667, 0.6667, 0.1603], ["Si", 0.3333, 0.0, 0.1603], ["Si", 0.1667, 0.1667, 0.1603], ["Si", 0.3333, 0.5, 0.1603], ["Si", 0.5, 0.8333, 0.1603], ["Si", 0.5, 0.3333, 0.1603], ["Si", 0.6667, 0.6667, 0.1603], ["Si", 0.8333, 0.0, 0.1603], ["Si", 0.6667, 0.1667, 0.1603], ["Si", 0.8333, 0.5, 0.1603], ["Si", 0.0, 0.8333, 0.1603], ["Si", 0.0, 0.3333, 0.1603], ["C", 1.0, 0.5, 0.1736], ["C", 0.1667, 0.8333, 0.1736], ["C", 0.0, 0.0, 0.1736], ["C", 0.1667, 0.3333, 0.1736], ["C", 0.3333, 0.6667, 0.1736], ["C", 0.3333, 0.1667, 0.1736], ["C", 0.5, 0.5, 0.1736], ["C", 0.6667, 0.8333, 0.1736], ["C", 0.5, 1.0, 0.1736], ["C", 0.6667, 0.3333, 0.1736], ["C", 0.8333, 0.6667, 0.1736], ["C", 0.8333, 0.1667, 0.1736], ["Si", 1.0, 0.5, 0.2137], ["Si", 0.1667, 0.8333, 0.2137], ["Si", 0.0, 0.0, 0.2137], ["Si", 0.1667, 0.3333, 0.2137], ["Si", 0.3333, 0.6667, 0.2137], ["Si", 0.3333, 0.1667, 0.2137], ["Si", 0.5, 0.5, 0.2137], ["Si", 0.6667, 0.8333, 0.2137], ["Si", 0.5, 1.0, 0.2137], ["Si", 0.6667, 0.3333, 0.2137], ["Si", 0.8333, 0.6667, 0.2137], ["Si", 0.8333, 0.1667, 0.2137], ["C", 0.1667, 0.6667, 0.2271], ["C", 0.3333, 0.0, 0.2271], ["C", 0.1667, 0.1667, 0.2271], ["C", 0.3333, 0.5, 0.2271], ["C", 0.5, 0.8333, 0.2271], ["C", 0.5, 0.3333, 0.2271], ["C", 0.6667, 0.6667, 0.2271], ["C", 0.8333, 0.0, 0.2271], ["C", 0.6667, 0.1667, 0.2271], ["C", 0.8333, 0.5, 0.2271], ["C", 0.0, 0.8333, 0.2271], ["C", 0.0, 0.3333, 0.2271], ["H", 0.1667, 0.6667, 0.2498], ["H", 0.3333, 0.0, 0.2498], ["H", 0.1667, 0.1667, 0.2498], ["H", 0.3333, 0.5, 0.2498], ["H", 0.5, 0.8333, 0.2498], ["H", 0.5, 0.3333, 0.2498], ["H", 0.6667, 0.6667, 0.2498], ["H", 0.8333, 0.0, 0.2498], ["H", 0.6667, 0.1667, 0.2498], ["H", 0.8333, 0.5, 0.2498], ["H", 0.0, 0.8333, 0.2498], ["H", 0.0, 0.3333, 0.2498], ["B", 0.3888, 0.2778, 0.6729], ["O", 0.7092, 0.2387, 0.817], ["O", 0.9623, 0.5163, 0.893], ["O", 0.3512, 0.4692, 0.8176], ["La", 0.7518, 0.2469, 0.6542], ["O", 0.38, 0.6696, 0.7875], ["O", 0.022, 0.5874, 0.7816], ["O", 0.3438, 0.3397, 0.9023], ["O", 0.3492, 0.84, 0.8963], ["O", 0.5099, 0.3074, 0.7935], ["La", 0.5092, 0.2926, 0.9241], ["B", 0.3297, 0.332, 0.6248], ["O", 0.6704, 0.5623, 0.9232], ["O", 0.2047, 0.8662, 0.9646], ["B", 0.6093, 0.3315, 0.703], ["O", 0.3474, 0.0244, 0.9252], ["B", 0.8973, 0.8082, 0.7164], ["O", 0.2026, 0.3368, 0.6152], ["B", 0.1046, 0.4679, 0.6729], ["O", 0.4697, 0.0042, 0.9659], ["O", 0.2056, 0.8582, 0.6155], ["O", 0.0124, 0.9489, 0.7183], ["O", 0.2292, 0.5644, 0.6596], ["B", 0.0965, 0.0129, 0.743], ["O", 0.9402, 0.7032, 0.8707], ["B", 0.9897, 0.8465, 0.8639], ["O", 0.8491, 0.5246, 0.6567], ["O", 0.3189, 0.3239, 0.6556], ["O", 0.7052, 0.9436, 0.8682], ["O", 0.3375, 0.137, 0.9659], ["B", 0.6357, 0.7353, 0.709], ["O", 0.4875, 0.2662, 0.7249], ["B", 0.066, 0.3922, 0.7216], ["O", 0.6101, 0.7774, 0.7337], ["La", 0.631, 0.7156, 0.8889], ["B", 0.2955, 0.6796, 0.6426], ["O", 0.0536, 0.0129, 0.7687], ["O", 0.7823, 0.7822, 0.6989], ["O", 0.071, 0.4458, 0.7484], ["B", 0.8482, 0.999, 0.8696], ["O", 0.4311, 0.6639, 0.8511], ["O", 0.8486, 0.4612, 0.7437], ["O", 0.908, 0.6986, 0.7288], ["B", 0.8183, 0.902, 0.9513], ["O", 0.4017, 0.5881, 0.9119], ["O", 0.3317, 0.6644, 0.6154], ["B", 0.8209, 0.5489, 0.7271], ["O", 0.8891, 0.8891, 0.8644], ["O", 0.3304, 0.4461, 0.7675], ["O", 0.8097, 0.1277, 0.614], ["B", 0.3471, 0.1743, 0.7186], ["O", 0.4523, 0.0831, 0.8799], ["B", 0.8205, 0.0026, 0.6273], ["O", 0.3343, 0.6666, 0.9654], ["O", 0.8733, 0.3302, 0.78], ["B", 0.0125, 0.6251, 0.8719], ["O", 0.8053, 0.6549, 0.9659], ["La", 0.3533, 0.8442, 0.8456], ["La", 0.21, 0.6371, 0.9273], ["B", 0.3106, 0.4449, 0.9077], ["O", 0.8328, 0.3241, 0.9246], ["O", 0.0968, 0.5001, 0.7012], ["O", 0.9832, 0.5236, 0.6159], ["O", 0.3323, 0.0801, 0.8285], ["La", 0.9934, 0.1842, 0.9286], ["O", 0.4698, 0.9936, 0.6162], ["B", 0.961, 0.4612, 0.7632], ["O", 0.162, 0.407, 0.905], ["O", 0.9681, 0.4706, 0.9649], ["O", 0.8202, 0.9146, 0.9233], ["O", 0.1331, 0.9307, 0.8568], ["B", 0.6749, 0.5799, 0.9513], ["O", 0.2518, 0.0957, 0.7393], ["B", 0.3551, 0.5348, 0.7907], ["O", 0.3329, 0.2026, 0.615], ["La", 0.3644, 0.6407, 0.7372], ["O", 0.1677, 0.1605, 0.8373], ["O", 0.6733, 0.2485, 0.6999], ["O", 0.5404, 0.503, 0.9656], ["La", 0.6265, 0.2325, 0.7658], ["O", 0.7004, 0.86, 0.6166], ["B", 0.3869, 0.9817, 0.9005], ["O", 0.9636, 0.3391, 0.8266], ["B", 0.8519, 0.3047, 0.8094], ["O", 0.8197, 0.0255, 0.6567], ["B", 0.8331, 0.337, 0.9552], ["O", 0.2332, 0.7717, 0.7535], ["O", 0.4528, 0.9898, 0.7714], ["O", 0.4714, 0.4709, 0.6165], ["B", 0.338, 0.0005, 0.9557], ["O", 0.9519, 0.1355, 0.8778], ["La", 0.6608, 0.5936, 0.6579], ["O", 0.1555, 0.3225, 0.9639], ["O", 0.843, 0.6488, 0.6161], ["B", 0.3375, 0.8958, 0.6279], ["B", 0.8925, 0.5618, 0.63], ["O", 0.0047, 0.3409, 0.6614], ["O", 0.5344, 0.339, 0.6746], ["B", 0.21, 0.0608, 0.8417], ["B", 0.1419, 0.7099, 0.7779], ["O", 0.9648, 0.0155, 0.617], ["O", 0.7033, 0.3666, 0.8878], ["O", 0.7024, 0.4883, 0.7094], ["O", 0.5288, 0.6423, 0.691], ["O", 0.1301, 0.6485, 0.8577], ["La", 0.1264, 0.3488, 0.8547], ["O", 0.6991, 0.3354, 0.9653], ["O", 0.9565, 0.9848, 0.9651], ["O", 0.6903, 0.8382, 0.9664], ["O", 0.8341, 0.2024, 0.9659], ["O", 0.545, 0.5199, 0.8502], ["B", 0.3239, 0.8809, 0.7739], ["B", 0.4511, 0.5585, 0.8398], ["La", 0.0471, 0.147, 0.6732], ["O", 0.2248, 0.8221, 0.7974], ["O", 0.6734, 0.3319, 0.6157], ["O", 0.297, 0.1681, 0.6913], ["La", 0.2683, 0.2177, 0.7888], ["B", 0.827, 0.4046, 0.9014], ["O", 0.067, 0.271, 0.7148], ["La", 0.5582, 0.291, 0.8432], ["O", 0.332, 0.8172, 0.6515]]}, "structure_after_r2scan": {"lattice_angstrom": [[9.228, 5.328, 0.0], [-9.228, 5.328, 0.0], [0.0, 0.0, 47.12]], "sites_fractional": [["Si", 0.9979, 0.504, 0.5813], ["Si", 0.1717, 0.84, 0.5809], ["Si", 0.9959, 0.004, 0.5825], ["Si", 0.1702, 0.3335, 0.5818], ["Si", 0.3328, 0.6655, 0.5814], ["Si", 0.3331, 0.1717, 0.5809], ["Si", 0.4962, 0.4953, 0.5819], ["Si", 0.6717, 0.8378, 0.5825], ["Si", 0.4965, 0.0011, 0.5812], ["Si", 0.6668, 0.3329, 0.5824], ["Si", 0.8366, 0.6654, 0.5808], ["Si", 0.8297, 0.161, 0.5802], ["C", 0.1673, 0.669, 0.5686], ["C", 0.3342, 0.0051, 0.5675], ["C", 0.1637, 0.1655, 0.5678], ["C", 0.3339, 0.5013, 0.5679], ["C", 0.5009, 0.834, 0.5695], ["C", 0.5017, 0.3344, 0.5678], ["C", 0.6664, 0.6659, 0.5705], ["C", 0.8326, 0.9989, 0.5665], ["C", 0.6648, 0.1656, 0.5685], ["C", 0.8324, 0.4996, 0.5672], ["C", 0.0014, 0.8368, 0.5697], ["C", 0.0003, 0.3349, 0.5704], ["Si", 0.1667, 0.6669, 0.5282], ["Si", 0.3336, 0.0015, 0.5278], ["Si", 0.1656, 0.166, 0.5282], ["Si", 0.3335, 0.5, 0.5281], ["Si", 0.5007, 0.8336, 0.5286], ["Si", 0.5006, 0.3335, 0.5281], ["Si", 0.6662, 0.6661, 0.5288], ["Si", 0.8331, 0.9996, 0.5276], ["Si", 0.6657, 0.1661, 0.5283], ["Si", 0.8328, 0.4995, 0.5278], ["Si", 0.0006, 0.8345, 0.5286], ["Si", 0.0004, 0.3337, 0.5288], ["C", 0.1667, 0.5, 0.5149], ["C", 0.3333, 0.8333, 0.5149], ["C", 0.1667, 1.0, 0.5149], ["C", 0.3333, 0.3333, 0.5149], ["C", 0.5, 0.6667, 0.5149], ["C", 0.5, 0.1667, 0.5149], ["C", 0.6667, 0.5, 0.5149], ["C", 0.8333, 0.8333, 0.5149], ["C", 0.6667, 1.0, 0.5149], ["C", 0.8333, 0.3333, 0.5149], ["C", 0.0, 0.6667, 0.5149], ["C", 0.0, 0.1667, 0.5149], ["Si", 0.1667, 0.5, 0.4747], ["Si", 0.3333, 0.8333, 0.4747], ["Si", 0.1667, 1.0, 0.4747], ["Si", 0.3333, 0.3333, 0.4747], ["Si", 0.5, 0.6667, 0.4747], ["Si", 0.5, 0.1667, 0.4747], ["Si", 0.6667, 0.5, 0.4747], ["Si", 0.8333, 0.8333, 0.4747], ["Si", 0.6667, 1.0, 0.4747], ["Si", 0.8333, 0.3333, 0.4747], ["Si", 0.0, 0.6667, 0.4747], ["Si", 0.0, 0.1667, 0.4747], ["C", 0.1667, 0.6667, 0.4613], ["C", 0.3333, 0.0, 0.4613], ["C", 0.1667, 0.1667, 0.4613], ["C", 0.3333, 0.5, 0.4613], ["C", 0.5, 0.8333, 0.4613], ["C", 0.5, 0.3333, 0.4613], ["C", 0.6667, 0.6667, 0.4613], ["C", 0.8333, 0.0, 0.4613], ["C", 0.6667, 0.1667, 0.4613], ["C", 0.8333, 0.5, 0.4613], ["C", 0.0, 0.8333, 0.4613], ["C", 0.0, 0.3333, 0.4613], ["Si", 0.1667, 0.6667, 0.4213], ["Si", 0.3333, 0.0, 0.4213], ["Si", 0.1667, 0.1667, 0.4213], ["Si", 0.3333, 0.5, 0.4213], ["Si", 0.5, 0.8333, 0.4213], ["Si", 0.5, 0.3333, 0.4213], ["Si", 0.6667, 0.6667, 0.4213], ["Si", 0.8333, 0.0, 0.4213], ["Si", 0.6667, 0.1667, 0.4213], ["Si", 0.8333, 0.5, 0.4213], ["Si", 0.0, 0.8333, 0.4213], ["Si", 0.0, 0.3333, 0.4213], ["C", 1.0, 0.5, 0.408], ["C", 0.1667, 0.8333, 0.408], ["C", 0.0, 0.0, 0.408], ["C", 0.1667, 0.3333, 0.408], ["C", 0.3333, 0.6667, 0.408], ["C", 0.3333, 0.1667, 0.408], ["C", 0.5, 0.5, 0.408], ["C", 0.6667, 0.8333, 0.408], ["C", 0.5, 1.0, 0.408], ["C", 0.6667, 0.3333, 0.408], ["C", 0.8333, 0.6667, 0.408], ["C", 0.8333, 0.1667, 0.408], ["Si", 1.0, 0.5, 0.3678], ["Si", 0.1667, 0.8333, 0.3678], ["Si", 0.0, 0.0, 0.3678], ["Si", 0.1667, 0.3333, 0.3678], ["Si", 0.3333, 0.6667, 0.3678], ["Si", 0.3333, 0.1667, 0.3678], ["Si", 0.5, 0.5, 0.3678], ["Si", 0.6667, 0.8333, 0.3678], ["Si", 0.5, 1.0, 0.3678], ["Si", 0.6667, 0.3333, 0.3678], ["Si", 0.8333, 0.6667, 0.3678], ["Si", 0.8333, 0.1667, 0.3678], ["C", 0.1667, 0.6667, 0.3545], ["C", 0.3333, 0.0, 0.3545], ["C", 0.1667, 0.1667, 0.3545], ["C", 0.3333, 0.5, 0.3545], ["C", 0.5, 0.8333, 0.3545], ["C", 0.5, 0.3333, 0.3545], ["C", 0.6667, 0.6667, 0.3545], ["C", 0.8333, 0.0, 0.3545], ["C", 0.6667, 0.1667, 0.3545], ["C", 0.8333, 0.5, 0.3545], ["C", 0.0, 0.8333, 0.3545], ["C", 0.0, 0.3333, 0.3545], ["H", 0.1667, 0.6667, 0.3318], ["H", 0.3333, 0.0, 0.3318], ["H", 0.1667, 0.1667, 0.3318], ["H", 0.3333, 0.5, 0.3318], ["H", 0.5, 0.8333, 0.3318], ["H", 0.5, 0.3333, 0.3318], ["H", 0.6667, 0.6667, 0.3318], ["H", 0.8333, 0.0, 0.3318], ["H", 0.6667, 0.1667, 0.3318], ["H", 0.8333, 0.5, 0.3318], ["H", 0.0, 0.8333, 0.3318], ["H", 0.0, 0.3333, 0.3318], ["Si", 0.9962, 0.4963, 0.9999], ["Si", 0.1701, 0.8358, 0.9998], ["Si", 0.9936, 0.9982, 0.0001], ["Si", 0.1656, 0.3303, 0.9982], ["Si", 0.3319, 0.6643, 0.9987], ["Si", 0.3318, 0.1603, 0.0005], ["Si", 0.5045, 0.5003, 0.0003], ["Si", 0.668, 0.8342, 0.0011], ["Si", 0.4947, 0.9985, 0.0001], ["Si", 0.6691, 0.3318, 0.0002], ["Si", 0.8285, 0.6636, 0.0008], ["Si", 0.8328, 0.1718, 0.0009], ["C", 0.164, 0.6649, 0.0122], ["C", 0.3316, 0.9979, 0.0152], ["C", 0.1647, 0.1631, 0.0122], ["C", 0.3343, 0.4977, 0.0119], ["C", 0.4993, 0.8325, 0.0123], ["C", 0.4998, 0.3305, 0.0125], ["C", 0.6658, 0.6673, 0.0145], ["C", 0.8319, 0.0034, 0.0138], ["C", 0.6637, 0.1643, 0.0136], ["C", 0.8321, 0.4995, 0.0138], ["C", 0.9984, 0.832, 0.0118], ["C", 0.0018, 0.3341, 0.0137], ["Si", 0.1658, 0.6661, 0.0528], ["Si", 0.3329, 0.9995, 0.0541], ["Si", 0.166, 0.1658, 0.0529], ["Si", 0.3334, 0.4995, 0.0526], ["Si", 0.4997, 0.8331, 0.0529], ["Si", 0.5, 0.3325, 0.0531], ["Si", 0.6661, 0.6666, 0.0539], ["Si", 0.8331, 0.0012, 0.0536], ["Si", 0.6658, 0.166, 0.0535], ["Si", 0.8331, 0.4999, 0.0536], ["Si", 0.0, 0.8331, 0.0529], ["Si", 0.0008, 0.3337, 0.0534], ["C", 0.1667, 0.5, 0.0667], ["C", 0.3333, 0.8333, 0.0667], ["C", 0.1667, 1.0, 0.0667], ["C", 0.3333, 0.3333, 0.0667], ["C", 0.5, 0.6667, 0.0667], ["C", 0.5, 0.1667, 0.0667], ["C", 0.6667, 0.5, 0.0667], ["C", 0.8333, 0.8333, 0.0667], ["C", 0.6667, 1.0, 0.0667], ["C", 0.8333, 0.3333, 0.0667], ["C", 0.0, 0.6667, 0.0667], ["C", 0.0, 0.1667, 0.0667], ["Si", 0.1667, 0.5, 0.1069], ["Si", 0.3333, 0.8333, 0.1069], ["Si", 0.1667, 1.0, 0.1069], ["Si", 0.3333, 0.3333, 0.1069], ["Si", 0.5, 0.6667, 0.1069], ["Si", 0.5, 0.1667, 0.1069], ["Si", 0.6667, 0.5, 0.1069], ["Si", 0.8333, 0.8333, 0.1069], ["Si", 0.6667, 1.0, 0.1069], ["Si", 0.8333, 0.3333, 0.1069], ["Si", 0.0, 0.6667, 0.1069], ["Si", 0.0, 0.1667, 0.1069], ["C", 0.1667, 0.6667, 0.1203], ["C", 0.3333, 0.0, 0.1203], ["C", 0.1667, 0.1667, 0.1203], ["C", 0.3333, 0.5, 0.1203], ["C", 0.5, 0.8333, 0.1203], ["C", 0.5, 0.3333, 0.1203], ["C", 0.6667, 0.6667, 0.1203], ["C", 0.8333, 0.0, 0.1203], ["C", 0.6667, 0.1667, 0.1203], ["C", 0.8333, 0.5, 0.1203], ["C", 0.0, 0.8333, 0.1203], ["C", 0.0, 0.3333, 0.1203], ["Si", 0.1667, 0.6667, 0.1603], ["Si", 0.3333, 0.0, 0.1603], ["Si", 0.1667, 0.1667, 0.1603], ["Si", 0.3333, 0.5, 0.1603], ["Si", 0.5, 0.8333, 0.1603], ["Si", 0.5, 0.3333, 0.1603], ["Si", 0.6667, 0.6667, 0.1603], ["Si", 0.8333, 0.0, 0.1603], ["Si", 0.6667, 0.1667, 0.1603], ["Si", 0.8333, 0.5, 0.1603], ["Si", 0.0, 0.8333, 0.1603], ["Si", 0.0, 0.3333, 0.1603], ["C", 1.0, 0.5, 0.1736], ["C", 0.1667, 0.8333, 0.1736], ["C", 0.0, 0.0, 0.1736], ["C", 0.1667, 0.3333, 0.1736], ["C", 0.3333, 0.6667, 0.1736], ["C", 0.3333, 0.1667, 0.1736], ["C", 0.5, 0.5, 0.1736], ["C", 0.6667, 0.8333, 0.1736], ["C", 0.5, 1.0, 0.1736], ["C", 0.6667, 0.3333, 0.1736], ["C", 0.8333, 0.6667, 0.1736], ["C", 0.8333, 0.1667, 0.1736], ["Si", 1.0, 0.5, 0.2137], ["Si", 0.1667, 0.8333, 0.2137], ["Si", 0.0, 0.0, 0.2137], ["Si", 0.1667, 0.3333, 0.2137], ["Si", 0.3333, 0.6667, 0.2137], ["Si", 0.3333, 0.1667, 0.2137], ["Si", 0.5, 0.5, 0.2137], ["Si", 0.6667, 0.8333, 0.2137], ["Si", 0.5, 1.0, 0.2137], ["Si", 0.6667, 0.3333, 0.2137], ["Si", 0.8333, 0.6667, 0.2137], ["Si", 0.8333, 0.1667, 0.2137], ["C", 0.1667, 0.6667, 0.2271], ["C", 0.3333, 0.0, 0.2271], ["C", 0.1667, 0.1667, 0.2271], ["C", 0.3333, 0.5, 0.2271], ["C", 0.5, 0.8333, 0.2271], ["C", 0.5, 0.3333, 0.2271], ["C", 0.6667, 0.6667, 0.2271], ["C", 0.8333, 0.0, 0.2271], ["C", 0.6667, 0.1667, 0.2271], ["C", 0.8333, 0.5, 0.2271], ["C", 0.0, 0.8333, 0.2271], ["C", 0.0, 0.3333, 0.2271], ["H", 0.1667, 0.6667, 0.2498], ["H", 0.3333, 0.0, 0.2498], ["H", 0.1667, 0.1667, 0.2498], ["H", 0.3333, 0.5, 0.2498], ["H", 0.5, 0.8333, 0.2498], ["H", 0.5, 0.3333, 0.2498], ["H", 0.6667, 0.6667, 0.2498], ["H", 0.8333, 0.0, 0.2498], ["H", 0.6667, 0.1667, 0.2498], ["H", 0.8333, 0.5, 0.2498], ["H", 0.0, 0.8333, 0.2498], ["H", 0.0, 0.3333, 0.2498], ["B", 0.3926, 0.2705, 0.6728], ["O", 0.7142, 0.2319, 0.8199], ["O", 0.9679, 0.5225, 0.8939], ["O", 0.3616, 0.4809, 0.8152], ["La", 0.7863, 0.2665, 0.6532], ["O", 0.3847, 0.6913, 0.7897], ["O", 0.0335, 0.5724, 0.7784], ["O", 0.3516, 0.3628, 0.9012], ["O", 0.3411, 0.863, 0.8878], ["O", 0.4985, 0.2902, 0.7906], ["La", 0.5021, 0.2936, 0.9242], ["B", 0.3272, 0.3259, 0.6252], ["O", 0.669, 0.5654, 0.9233], ["O", 0.2015, 0.8629, 0.9652], ["B", 0.6173, 0.3255, 0.7015], ["O", 0.3352, 0.0094, 0.9255], ["B", 0.9201, 0.7914, 0.7162], ["O", 0.2022, 0.3331, 0.6157], ["B", 0.1489, 0.4667, 0.6784], ["O", 0.4668, 0.0005, 0.9658], ["O", 0.2018, 0.8572, 0.6156], ["O", 0.0335, 0.9309, 0.719], ["O", 0.2574, 0.5738, 0.6629], ["B", 0.1138, 0.006, 0.7431], ["O", 0.9501, 0.6959, 0.8661], ["B", 0.0002, 0.8378, 0.8582], ["O", 0.8609, 0.5363, 0.6572], ["O", 0.3164, 0.3132, 0.6564], ["O", 0.7331, 0.9536, 0.8693], ["O", 0.3375, 0.1354, 0.9659], ["B", 0.6746, 0.7503, 0.7078], ["O", 0.5001, 0.2541, 0.724], ["B", 0.1042, 0.3665, 0.7263], ["O", 0.6604, 0.8029, 0.7325], ["La", 0.6422, 0.7221, 0.8886], ["B", 0.3006, 0.68, 0.6435], ["O", 0.0699, 0.0185, 0.768], ["O", 0.8114, 0.7731, 0.6974], ["O", 0.063, 0.3936, 0.7517], ["B", 0.8736, 0.9986, 0.8692], ["O", 0.4474, 0.6684, 0.8501], ["O", 0.8584, 0.4356, 0.7414], ["O", 0.9224, 0.6793, 0.7294], ["B", 0.8205, 0.9054, 0.9513], ["O", 0.4071, 0.6109, 0.9107], ["O", 0.3277, 0.6599, 0.6161], ["B", 0.8315, 0.5293, 0.7266], ["O", 0.9045, 0.8849, 0.862], ["O", 0.3651, 0.4886, 0.7651], ["O", 0.8157, 0.1272, 0.6144], ["B", 0.36, 0.1611, 0.7177], ["O", 0.4438, 0.1261, 0.884], ["B", 0.8264, 0.001, 0.6274], ["O", 0.325, 0.6631, 0.9648], ["O", 0.8662, 0.3212, 0.782], ["B", 0.0135, 0.6108, 0.8695], ["O", 0.8051, 0.6549, 0.966], ["La", 0.3334, 0.8082, 0.837], ["La", 0.2233, 0.6685, 0.9257], ["B", 0.3159, 0.4663, 0.907], ["O", 0.8353, 0.3258, 0.9246], ["O", 0.1681, 0.4886, 0.7076], ["O", 0.9843, 0.5192, 0.6164], ["O", 0.3656, 0.0497, 0.8283], ["La", 0.9962, 0.1931, 0.9291], ["O", 0.4665, 0.988, 0.6163], ["B", 0.9634, 0.435, 0.7628], ["O", 0.1671, 0.4236, 0.9048], ["O", 0.9669, 0.4706, 0.9651], ["O", 0.8229, 0.9175, 0.9233], ["O", 0.1371, 0.914, 0.8474], ["B", 0.6749, 0.5812, 0.9515], ["O", 0.2691, 0.0847, 0.7393], ["B", 0.3712, 0.5601, 0.7899], ["O", 0.3325, 0.1986, 0.6152], ["La", 0.4145, 0.6835, 0.7348], ["O", 0.2292, 0.1705, 0.834], ["O", 0.6789, 0.2426, 0.6953], ["O", 0.5403, 0.5039, 0.9657], ["La", 0.6229, 0.2127, 0.7674], ["O", 0.7031, 0.8589, 0.6171], ["B", 0.3757, 0.9964, 0.8979], ["O", 0.9698, 0.3017, 0.8255], ["B", 0.8545, 0.2859, 0.8111], ["O", 0.83, 0.0249, 0.657], ["B", 0.833, 0.3383, 0.9552], ["O", 0.226, 0.7526, 0.7461], ["O", 0.4537, 0.9619, 0.7614], ["O", 0.4709, 0.4675, 0.6171], ["B", 0.3349, 0.997, 0.9558], ["O", 0.9863, 0.131, 0.8778], ["La", 0.6634, 0.5912, 0.6558], ["O", 0.1565, 0.3157, 0.9642], ["O", 0.8505, 0.6528, 0.6161], ["B", 0.3334, 0.8931, 0.6277], ["B", 0.9012, 0.5683, 0.63], ["O", 0.0354, 0.3446, 0.668], ["O", 0.538, 0.344, 0.675], ["B", 0.2429, 0.0493, 0.8367], ["B", 0.1386, 0.6996, 0.7711], ["O", 0.9678, 0.0115, 0.617], ["O", 0.7091, 0.3736, 0.888], ["O", 0.7112, 0.4779, 0.7099], ["O", 0.558, 0.6642, 0.691], ["O", 0.12, 0.6129, 0.8541], ["La", 0.1432, 0.341, 0.8553], ["O", 0.6976, 0.3348, 0.9651], ["O", 0.958, 0.9883, 0.9651], ["O", 0.6922, 0.8397, 0.9664], ["O", 0.8338, 0.2022, 0.966], ["O", 0.5515, 0.5168, 0.8482], ["B", 0.3171, 0.8696, 0.7652], ["B", 0.4627, 0.5615, 0.8382], ["La", 0.0528, 0.1292, 0.6747], ["O", 0.2169, 0.825, 0.7882], ["O", 0.6788, 0.3347, 0.6164], ["O", 0.308, 0.1529, 0.6904], ["La", 0.2735, 0.242, 0.7837], ["B", 0.8314, 0.4091, 0.9018], ["O", 0.1049, 0.2456, 0.7188], ["La", 0.5582, 0.2879, 0.8444], ["O", 0.3261, 0.8149, 0.6517]]}, "definitions": "The barrier for holes is the channel's valence edge less the insulator's, and that for electrons is the insulator's conduction edge less the channel's. By our own rule, the glass's valence edge passes over one filled level for every 20 anions, which in oxides usually puts it 0.2 to 0.7 eV under the highest, and with nitrogen can put it further. Its conduction edge passes over up to as many empty levels that are spread over fewer than ten atoms.", "run_times": ["r²SCAN and HSE06 on the channel's crystal (8 atoms): 8 s on 16 vCPUs (Intel Xeon).", "melt, quench and vibrations of the glass with PET-MAD, 6 runs (115 atoms): 2,564 to 2,788 s each on 4 vCPUs (AMD EPYC).", "r²SCAN relaxation of the glass in the DFT code, 6 runs (115 atoms): 233 to 749 s each on 16 vCPUs (AMD EPYC).", "levels of the glass in the DFT code, once with HSE06 and twice with dielectric-dependent PBE0, 6 runs (115 atoms): 263 to 948 s each on 16 vCPUs (AMD EPYC, Intel Xeon).", "melt and quench of the insulator on the channel with PET-MAD, 10 runs (290 atoms): 742 to 2,698 s each on 16 vCPUs (AMD EPYC, Intel Xeon).", "r²SCAN relaxation of the stack in the DFT code, 10 runs (386 atoms): 237 to 485 s each on 16 vCPUs (AMD EPYC, Intel Xeon)."]}